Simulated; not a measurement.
{"formula": "La3PtGe2", "space_group": "Pnma", "property": "electric field gradients and quadrupole couplings", "method": {"name": "r²SCAN", "program": "dft", "known_error": "These runs use the DFT code's usual PAW data, as the ground state did."}, "notes": ["The gradients are for atoms at rest. Vzz is the tensor's principal value of largest size. A coupling is the size of eQVzz/h, for the isotope's tabulated quadrupole moment Q (Stone, IAEA, INDC(NDS)-0833, 2021). A site's number counts its element's sites in the structure's order.", "Spin–orbit coupling is left out, which can move the gradients at and beside Pt. In our tests it moved some heavy elements' by next to nothing, and Bi's in Bi₂Se₃ by over half.", "We haven't compared a gradient at Pt with measurement, so the known error doesn't cover it.", "The gradients are those of the magnetic state, whose order, uneven filling of the orbitals or slight distortion can give a site a gradient or an asymmetry that the structure's symmetry forbids. Where it makes a site's atoms differ, the largest is given. An NQR line leaves out the hyperfine field of that order, which would split it."], "caution": "The crystal's structure or ground state is in some doubt; see the notes after the results.", "structure": {"cell": {"a": 12.168, "b": 4.466, "c": 12.141}, "sites": [["La", "4c", 0.0598, 0.25, 0.1296], ["La", "4c", 0.2178, 0.25, 0.8087], ["La", "4c", 0.3817, 0.25, 0.0553], ["Pt", "4c", 0.1256, 0.25, 0.3715], ["Ge", "4c", 0.307, 0.25, 0.4984], ["Ge", "4c", 0.4813, 0.25, 0.8088]], "relaxed_in": "r²SCAN", "starting_structure": "a calculated one from the Alexandria database"}, "values": {"sites": {"La1": {"Vzz_1e21_V_per_m2": 8.26, "asymmetry": 0.47, "isotope": "139La", "quadrupole_coupling_size_MHz": 41.1, "highest_NQR_line_MHz": 8.62}, "La2": {"Vzz_1e21_V_per_m2": 8.43, "asymmetry": 0.77, "isotope": "139La", "quadrupole_coupling_size_MHz": 42.0, "highest_NQR_line_MHz": 8.42}, "La3": {"Vzz_1e21_V_per_m2": 10.1, "asymmetry": 0.1, "isotope": "139La", "quadrupole_coupling_size_MHz": 50.5, "highest_NQR_line_MHz": 10.8}, "Pt": {"Vzz_1e21_V_per_m2": 49.2, "asymmetry": 0.23, "Vzz_axis": "at 88° to its shortest bond (to Ge)"}, "Ge1": {"Vzz_1e21_V_per_m2": -6.81, "asymmetry": 0.55, "isotope": "73Ge", "quadrupole_coupling_size_MHz": 32.3, "highest_NQR_line_MHz": 5.25}, "Ge2": {"Vzz_1e21_V_per_m2": 6.5, "asymmetry": 0.69, "isotope": "73Ge", "quadrupole_coupling_size_MHz": 30.8, "highest_NQR_line_MHz": 4.94}}}, "ground_state": {"method": "r²SCAN", "program": "dft", "energy_above_hull_meV_per_atom": 27, "magnetic_order": "ferromagnetic", "kind_of_order_is_decided_in_this_method": false}, "notes_on_the_results": {"notes": ["By Löwdin's projections in the DFT code, Pt's d orbitals hold 8.92 electrons, and dxy + dx²−y² − (dxz + dyz)/2 − dz² is −0.03, with z along the axis of Vzz. These counts move charge from anions to cations, so they compare only between sites with like neighbours, and to about 0.03 electron. A positive imbalance makes Vzz more positive, but uneven p orbitals, which aren't counted, often outweigh it.", "The gradient at Pt is what is left of large parts that cancel.", "At La1, La2, La3, Ge1 and Ge2, a coarser mesh of k-points may change the gradient by up to a quarter, or by 0.04 × 10²¹ V/m² where it is small.", "The remaining notes are on the crystal's structure and ground state.", "The magnetic order is undecided, since a rougher run with opposed spins, which are slight within the atomic spheres, ended near or below parallel spins and wasn't followed up. DFT often gives a metal weak moments that the real one lacks, so this one's may not be real."]}, "run_times": {"this_property": ["r²SCAN single point with electric field gradients (24 atoms, 288 k-points, spin-polarised): 8.8 min on 16 vCPUs (Intel Xeon).", "r²SCAN single point with electric field gradients on a coarser k-mesh as a check (24 atoms, 126 k-points, spin-polarised): 2.4 min on 16 vCPUs (Intel Xeon).", "r²SCAN single point, 2 runs (24 atoms, 126 k-points, spin-polarised): 2.8 to 6.7 min each on 16 vCPUs (Intel Xeon).", "Together these used 5.5 vCPU-hours."]}}